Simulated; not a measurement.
{"formula": "Tl2CoGeO6", "space_group": "R3", "property": "magnetic ordering temperature, exchange couplings and magnons", "method": {"name": "r²SCAN+U (U = 2.3 eV on Co) fit to collinear orders' energies, with a classical Monte Carlo", "program": "The DFT code and UppASD 6.0.2", "known_error": "On oxides and fluorides with a U it was mostly too low, and came within a quarter of the measured ordering temperature for 7 of 9 in our first test but only 1 of 11 in a second, where it gave 0.1 to 2 times the measured one, and it was far too high for a ferromagnetic iodide."}, "notes": ["The couplings are from the energies of collinear orders, with the relaxed crystal held. 14 runs were made, in cells of up to 40 atoms. The k-meshes have 45 to 96 points.", "The Curie–Weiss temperature is much rougher than an ordering temperature, and can have the wrong sign where couplings compete.", "A coupling's neighbours are the number of such pairs that an atom of its first site has, on average.", "With the same couplings, quantum spins S would have mean-field and Curie–Weiss temperatures (S + 1)/S times as large as these classical ones.", "With a U the couplings and magnons may still be too strong. Classical spins order too low, which can hide that in the temperature.", "The values leave out spin–orbit coupling.", "The remaining notes are on the crystal's structure and ground state.", "In our tests on oxides, the gap in r²SCAN with a U missed measured ones by 0.5 eV on average, and was about as often too wide as too narrow.", "r²SCAN+U can choose the wrong magnetic order, or give one to a crystal that really has none."], "caution": "Some of these results are doubtful; see the notes after them.", "structure": {"cell": {"a": 5.396, "c": 13.636}, "sites": [["Tl", "3a", 0, 0, 0], ["Tl", "3a", 0, 0, 0.4994], ["Co", "3a", 0, 0, 0.2334], ["Ge", "3a", 0, 0, 0.7291], ["O", "9b", 0.0113, 0.4011, 0.4689], ["O", "9b", 0.0755, 0.7107, 0.308]], "relaxed_in": "r²SCAN+U (U = 2.3 eV on Co)", "starting_structure": "a calculated one from the Alexandria database"}, "values": {"neel_temperature_K": 4.0, "mean_field_temperature_K": 9.5, "curie_weiss_temperature_K": -27, "model_keeps_the_order": true, "magnon_bandwidth_meV": 3.1, "fastest_magnon_speed_km_per_s": 1.8, "mean_spins_with_what_they_induce_μB": {"Co": 3.0}, "chief_couplings": [{"pair": "Co–Co", "distance_Å": 5.4, "neighbours": 6, "spins": "67% opposed", "J_meV": -0.52}, {"pair": "Co–Co", "distance_Å": 5.51, "neighbours": 6, "spins": "67% opposed", "J_meV": -0.61}, {"pair": "Co–Co", "distance_Å": 7.71, "neighbours": 6, "spins": "parallel", "J_meV": 0.02}, {"pair": "Co–Co", "distance_Å": 9.35, "neighbours": 6, "spins": "67% opposed", "J_meV": -0.04}]}, "ground_state": {"method": "r²SCAN+U", "program": "dft", "energy_above_hull_meV_per_atom": 47, "magnetic_order": "antiferromagnetic"}, "notes_on_the_results": {"notes": ["They are fitted to E = −Σ J e·e over pairs of unit vectors, so a positive J favours parallel spins. There are 4 couplings, out to 9.3 Å, which take in those of longer bonds. The fit misses the energies by 0.03 meV per spin, where those energies span 4.7 meV per spin.", "All of one atom's couplings add up to: Co +2.46 meV. In such a sum each counts as positive where it favours this order. In the model, parallel spins lie 4.7 meV per spin above this order, with the structure held.", "Cooled in UppASD, the model ends in a spiral or canted state, under 0.01 meV per spin below this order. That gain is only 0.1% of the cooled state's energy. In that state the Co–Co pairs at 5.51 Å that are parallel in this order have a mean cosine of +0.81, and the Co–Co pairs at 5.51 Å that are opposed in this order have a mean cosine of −0.95. That is so near to this order that it counts as the same.", "Couplings that oppose this order cancel 49% of those that favour it. The Monte Carlo's figure is sensitive to errors in that share.", "The magnons are from linear spin-wave theory without anisotropy. The long waves' speed in the slowest direction couldn't be settled."]}, "run_times": {"this_property": ["r²SCAN+U single point, 12 runs (spin-polarised): from 25 s (20 atoms, 90 k-points) to 2.0 min (40 atoms, 48 k-points) on 16 vCPUs (Intel Xeon), summing to 13 min.", "r²SCAN+U single point, 2 runs (20 atoms, 81 k-points, spin-polarised): 37 to 50 s each on 4 vCPUs (Intel Xeon).", "UppASD, classical Heisenberg Monte Carlo temperature scan with the model's ground state and spin waves (2 spins and 24 couplings per cell, supercells of some thousands of spins): 43 s on 16 vCPUs (AMD EPYC).", "Together these used 3.7 vCPU-hours."]}}